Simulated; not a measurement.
{"formula": "Sc4AgIn3", "space_group": "P4/mmm", "property": "orbital make-up of the electronic states", "method": {"name": "r²SCAN, with Löwdin's projections of the states", "program": "our DFT code", "known_error": "In our tests on 61 crystals, our DFT code and VASP agreed within 0.05 eV on a centre and 1 point on a share nine times in ten, but another choice of orbitals often changes a share by 10 to 60% of itself, and typically moves a centre by 0.1 eV, or by 0.3 for an early metal's d and 0.7 for a metal's p."}, "notes": ["Our DFT code projects the states on free atoms' orbitals, made orthogonal by Löwdin's method, and our own script averages over energy, so counts and shares are approximate.", "A shell's centre is the mean energy of the middle 80% of its filled states, over all its element's atoms, and its marks are the means around their 10% and 90% points. Its count includes its share of the bonds, so a formally empty shell has one too.", "Energies are from the Fermi level, and states are counted down to −12 eV, or −17 for Sc 3d, In 5s and In 5p. A shell may have gaps between its marks, so its centre is a mean and needn't be a level. Weight in a distant band can pull a mark far out, and the centre too.", "Densities of states are of both spins, and are converged to about 5%, except beside narrow peaks and in dips. Those at the Fermi level are averaged over about 0.1 eV, so beside a steep edge they take in its tail.", "The rest of the states lies in shells that aren't named, such as most elements' outer s, or in no orbital, as between the atoms. Most metals' empty p shells aren't projected on, so their neighbours' counts and shares take in part of that weight.", "The d shell of Sc is wide enough to take in part of the neighbours' states, so its weight in the filled states and at the Fermi level can be too high.", "These states are calculated without spin–orbit coupling, which would split In 5p.", "The remaining notes are on the crystal's structure and ground state.", "r²SCAN can give a metal moments that are too large, or that the real one lacks, and can choose the wrong order."], "caution": "The crystal's structure or ground state is in some doubt; see the notes after the results.", "structure": {"cell": {"a": 3.311, "c": 15.878}, "sites": [["Sc", "2g", 0, 0, 0.1119], ["Sc", "2g", 0, 0, 0.3696], ["Ag", "1c", 0.5, 0.5, 0], ["In", "1d", 0.5, 0.5, 0.5], ["In", "2h", 0.5, 0.5, 0.239]], "relaxed_in": "r²SCAN", "starting_structure": "a calculated one from the Alexandria database"}, "values": {"filled_shells": {"Sc 3d": {"electrons_per_atom": 1.9, "centre_eV": -1.57, "lower_mark_eV": -5.0, "upper_mark_eV": -0.2}, "Ag 4d": {"electrons_per_atom": 9.7, "centre_eV": -5.38, "lower_mark_eV": -5.8, "upper_mark_eV": -4.7}, "In 5s": {"electrons_per_atom": 1.2, "centre_eV": -5.97, "lower_mark_eV": -8.0, "upper_mark_eV": -2.9}, "In 5p": {"electrons_per_atom": 2.5, "centre_eV": -2.54, "lower_mark_eV": -6.2, "upper_mark_eV": -0.8}}, "states_at_the_fermi_level_per_eV_per_atom": 0.61, "mean_states_per_eV_per_atom_in_ranges_from_the_fermi_level": {"−1.5 to 0 eV": 0.6, "−0.3 to 0 eV": 0.62, "0 to 0.3 eV": 0.62, "0 to 1.5 eV": 0.91}, "shares_at_the_fermi_level_percent": {"Sc 3d": 76, "In 5p": 12, "In 5s": 2, "Ag 4d": 2, "the rest": 9}, "states_at_the_fermi_level_per_eV_per_atom_of_its_element": {"Sc 3d": 0.92, "Ag 4d": 0.078, "In 5s": 0.026, "In 5p": 0.19}}, "ground_state": {"method": "r²SCAN", "program": "our DFT code", "energy_above_hull_meV_per_atom": 19, "magnetic_order": "antiferromagnetic", "kind_of_order_is_decided_in_this_method": false}, "notes_on_the_results": {"notes": ["Within 1.5 eV of the Fermi level the density of states, per eV and atom and averaged over about 0.1 eV, is highest (1.20) at the upper end of that range. Within 1.5 eV of the Fermi level it is lowest (0.51) at −0.40 eV.", "The remaining notes are on the crystal's structure and ground state.", "The magnetic order is undecided, since the lowest states are too close to rank with confidence."]}, "run_times": {"this_property": ["Our DFT code, r²SCAN single point with density of states (8 atoms, 363 k-points, 2,000-point k-mesh for the density of states, spin-polarised): 58 s on 16 vCPUs (AMD EPYC)."]}}